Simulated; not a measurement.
{"formula": "Fe2O3", "space_group": "R-3c", "property": "electric field gradients and quadrupole couplings", "method": {"name": "r²SCAN+U (U = 2.5 eV on Fe)", "program": "dft", "known_error": "In our tests on 74 crystals, none a known magnet or with a U, 83 quadrupole couplings lay typically 10% from the measured ones, but small ones can be far off, and in four salts with nearly degenerate d orbitals Fe's Mössbauer splittings were mostly 1.6 to 3 times too large."}, "notes": ["The gradients are for atoms at rest. Vzz is the tensor's principal value of largest size. A coupling is the size of eQVzz/h, for the isotope's tabulated quadrupole moment Q (Stone, IAEA, INDC(NDS)-0833, 2021).", "The gradients are those of the magnetic state, whose order, uneven filling of the orbitals or slight distortion can give a site a gradient or an asymmetry that the structure's symmetry forbids. Where it makes a site's atoms differ, the largest is given. An NQR line leaves out the hyperfine field of that order, which would split it.", "The remaining notes are on the crystal's structure and ground state.", "In our tests on oxides, the gap in r²SCAN with a U missed measured ones by 0.5 eV on average, and was about as often too wide as too narrow.", "r²SCAN+U can choose the wrong magnetic order, or give one to a crystal that really has none."], "structure": {"cell": {"a": 5.048, "c": 13.784}, "sites": [["Fe", "12c", 0, 0, 0.145], ["O", "18e", 0.3055, 0, 0.25]], "relaxed_in": "r²SCAN+U (U = 2.5 eV on Fe)", "starting_structure": "a measured one from the Crystallography Open Database"}, "values": {"sites": {"Fe": {"Vzz_1e21_V_per_m2": 2.24, "asymmetry": 0.0}, "O": {"Vzz_1e21_V_per_m2": -3.99, "asymmetry": 0.57, "Vzz_axis": "at 75° to its shortest bond (to Fe)", "isotope": "17O", "quadrupole_coupling_size_MHz": 2.47, "highest_NQR_line_MHz": 0.702}}}, "ground_state": {"method": "r²SCAN+U", "program": "dft", "energy_above_hull_meV_per_atom": 0, "magnetic_order": "antiferromagnetic"}, "notes_on_the_results": {"notes": ["By Löwdin's projections, O's p orbital along the axis of Vzz holds 1.80 electrons, and the two across it 1.71 each on average. These counts move charge from anions to cations, so they compare only between sites with like neighbours, and to about 0.03 electron. So small an imbalance says little about the gradient."]}, "run_times": {"this_property": ["r²SCAN+U single point with electric field gradients (10 atoms, 432 k-points, spin-polarised): 14 s on 16 vCPUs (AMD EPYC).", "r²SCAN+U single point (10 atoms, 432 k-points, spin-polarised): 18 s on 16 vCPUs (AMD EPYC).", "Together these used 8.5 vCPU-minutes."]}}